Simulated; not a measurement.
{"material": "Cmcm ZrSi(010) on I4/mmm Mn₂Au(001)", "family": "joints between two conductors", "design": {"substrate": "Mn2Au", "film": "ZrSi", "fit": 1}, "method": "One abrupt interface between two stoichiometric slabs in vacuum, at 0 K, with the film strained to the substrate. Indices are on the axes of each space group's standard setting. Each crystal was relaxed beforehand in r²SCAN+rVV10 in VASP. The learned potential PET-MAD ranked its faces and endings, and with D3 chose the arrangement, and but for magnetic metals and some other magnets set the film's thinning and inner displacements and each slab's far face, which DFT holds as they are. r²SCAN+rVV10 in our DFT code (PAW, 480 eV, dipole correction) relaxed up to 6 Å on each side of the interface, and the same atoms of each slab alone, for up to three pairs of endings. The values are those of the pair with the highest work of separation less the cost of its two cuts, which is the potential's less what the bare slabs gain in DFT.", "check_against_measurements": {"summary": "The works were compared with published values for 30 pairs. The 6 pairs of solid elements, whose values rest on estimated surface energies, were 0.27 J/m² off (root mean square), but the 24 of a metal on a carbide, nitride or boride, mostly measured as liquid drops and then raised by 28% (the median by which the solid metals' calculated surface energies exceed their liquids' measured surface tensions), were 1.3 J/m² too high on average, and their differences hardly beat predicting none (1.15 against 1.26 J/m²). The work functions of 41 faces, nearly all of elements, were 0.31 eV off, and 0.11 eV too low on average. Works between other compounds, and the distance, are unchecked. About a fifth of the library was added after this comparison: most of its magnets, ordered alloys and semimetals, every crystal of over 24 atoms, and those with Pr, Nd or a noble gas.", "properties": {"work of separation": {"bar": "missed, with an error in a change of 1.18 J/m², against a bar of 0.45 and 1.44 for predicting no change", "least_change_taken_as_resolved": "1.45 J/m²"}, "contact potential": {"bar": "missed, with an error in a change of 0.41 eV, against a bar of 0.30 and 0.82 for predicting no change", "least_change_taken_as_resolved": "0.45 eV"}}}, "warnings": ["r²SCAN often makes a magnetic metal's moments too large, as it may Mn₂Au's.", "Nothing tests whether the two crystals would react, or whether this interface could be grown. Other faces, endings or oxygen contents can give very different values."], "substrate": {"formula": "Mn2Au", "space_group": "I4/mmm", "lattice_lengths_A": [3.306, 3.306, 8.453], "face": "(001)", "cells_in_the_ending": 1, "outer_planes_before_relaxing": "Mn, Mn at 1.4 Å, Au at 2.8 Å", "bare_work_function_eV": 3.97}, "film": {"formula": "ZrSi", "space_group": "Cmcm", "lattice_lengths_A": [3.763, 9.933, 3.751], "face": "(010)", "cells_in_the_ending": 1, "outer_planes_before_relaxing": "Si, Zr at 0.7 Å, Zr at 2.7 Å", "note": "The lattice lengths are the unstrained crystal's, and the bare levels the strained film's.", "bare_work_function_eV": 4.49}, "fit": "4 cells of ZrSi(010) on 5 of Mn₂Au(001), with [100] along [2-10], in 54.7 Å² and 93 atoms; the film is strained by −1.4% and −1.8% in the plane and +0.7% along its normal", "values": {"work_of_separation_J_per_m2": 2.7, "shortest_distance_across_A": 2.28, "contact_potential_eV": 0.52}, "standard_errors": {"work_of_separation_J_per_m2": 0.06, "contact_potential_eV": 0.34, "shortest_distance_across_A": 0.02}, "definitions": {"work_of_separation_J_per_m2": "The energy to part the interface into two relaxed slabs, with the film still strained.", "shortest_distance_across_A": "The shortest distance between an atom of the substrate and one of the film.", "contact_potential_eV": "The film's work function less the substrate's, on the bare faces that join.", "standard_errors": "Rough allowances for tied endings, a field in a slab, charge in r²SCAN's bands or a semimetal's gap on the k-mesh. They aren't statistical, and leave out the method's own error."}, "search": ["the learned potential PET-MAD, with D3's dispersion, relaxed 32 placings of 2 pairs of endings, and has a work of separation of 4.04 J/m² for this one", "Mn₂Au ends, before relaxing and in one cell of its face, in Mn, Mn at 1.4 Å, Au at 2.8 Å", "ZrSi ends, before relaxing and in one cell of its face, in Si, Zr at 0.7 Å, Zr at 2.7 Å", "the potential has no spin, and was given V in place of Mn", "in the search, magnetic Mn₂Au kept its bulk's structure throughout"], "other_endings": ["in the same DFT with Mn₂Au ending in Au, Mn at 1.4 Å, Mn at 2.8 Å, which ranks 0.08 J/m² behind: contact potential −0.15 eV and work of separation 2.57 J/m² (its joined cell's furthest atom, of Si, moved 0.33 Å)", "another pair of endings ties with the first, in this ranking or in the potential's alone, so its values could have come first"], "bonding": "shortest distance across 2.28 Å (Si–Mn, the film's atom first); contacts within 1.17 times their covalent radii and 0.7 Å of both atoms' shortest: Si–Mn 18.3 per nm² at 2.28–2.88 Å, Zr–Mn 7.3 per nm² at 2.88 Å", "magnetism": ["bulk Mn₂Au is antiferromagnetic, with 4.0 µB on Mn, which came lowest from 8 collinear starts in VASP's r²SCAN before it was relaxed, by 216 meV for each magnetic atom; longer and non-collinear orders weren't tried, and the real crystal's may differ", "in our DFT code's spheres, which differ from VASP's, its magnetic atoms nearest the interface have 3.4 to 3.6 µB on Mn, against 4.2 µB on Mn at the bare face; inside the slab they have 4.0 µB on Mn", "Mn₂Au's cells are counted as magnetic ones, and its slab's moments needn't cancel", "with spins started as in the bulk, the joined cell has −3.1 µB, and its parts 1.2"], "moments_of_the_structures_atoms_bohr_magnetons": [-0.07, -4.04, 3.99, -0.0, -3.95, 3.96, 0.01, -3.92, 3.39, -0.07, -4.04, 3.99, -0.0, -3.96, 3.96, 0.01, -3.93, 3.56, -0.07, -4.04, 3.99, -0.0, -3.96, 3.96, 0.01, -3.76, 3.55, -0.07, -4.04, 3.99, -0.0, -3.96, 3.96, 0.01, -3.93, 3.55, -0.07, -4.04, 3.99, -0.0, -3.96, 3.96, 0.01, -3.92, 3.56, 0.0, 0.0, 0.0, -0.0, 0.0, 0.0, -0.0, 0.0, 0.0, -0.02, -0.04, -0.06, 0.0, -0.0, 0.0, 0.0, 0.0, 0.0, -0.0, 0.0, 0.0, -0.01, -0.04, -0.04, 0.0, -0.0, 0.0, 0.0, 0.0, 0.0, -0.0, 0.0, 0.0, -0.01, -0.04, -0.08, 0.0, 0.0, 0.0, 0.0, 0.0, 0.0, -0.0, 0.0, 0.0, -0.03, -0.04, -0.06], "structure": {"cell_A": [[3.306, 6.612, 0.0], [-6.612, 3.306, 0.0], [0.0, 0.0, 40.32]], "symbols": "Au Mn Mn Au Mn Mn Au Mn Mn Au Mn Mn Au Mn Mn Au Mn Mn Au Mn Mn Au Mn Mn Au Mn Mn Au Mn Mn Au Mn Mn Au Mn Mn Au Mn Mn Au Mn Mn Au Mn Mn Si Zr Zr Si Si Zr Zr Si Si Zr Zr Si Si Zr Zr Si Si Zr Zr Si Si Zr Zr Si Si Zr Zr Si Si Zr Zr Si Si Zr Zr Si Si Zr Zr Si Si Zr Zr Si Si Zr Zr Si", "substrate_atoms": 45, "positions_from_the_learned_potential_A": [[-1.65, 4.96, 6.93], [-3.31, 3.31, 8.36], [-1.65, 4.96, 9.73], [-3.31, 3.31, 11.16], [-1.65, 4.96, 12.59], [-0.0, 6.61, 13.96], [-1.65, 4.96, 15.39], [-3.31, 3.31, 16.81], [-1.65, 4.96, 18.19], [-1.65, 8.27, 6.93], [-3.31, 6.61, 8.36], [-1.65, 8.27, 9.73], [-3.31, 6.61, 11.16], [-1.65, 8.27, 12.59], [-3.31, 3.31, 13.96], [-1.65, 8.27, 15.39], [-3.31, 6.61, 16.81], [-1.65, 8.27, 18.19], [-4.96, 4.96, 6.93], [-6.61, 3.31, 8.36], [-4.96, 4.96, 9.73], [-6.61, 3.31, 11.16], [-4.96, 4.96, 12.59], [-3.31, 6.61, 13.96], [-4.96, 4.96, 15.39], [-6.61, 3.31, 16.81], [-4.96, 4.96, 18.19], [1.65, 4.96, 6.93], [0.0, 3.31, 8.36], [1.65, 4.96, 9.73], [0.0, 3.31, 11.16], [1.65, 4.96, 12.59], [3.31, 6.61, 13.96], [1.65, 4.96, 15.39], [0.0, 3.31, 16.81], [1.65, 4.96, 18.19], [-1.65, 1.65, 6.93], [0.0, 6.61, 8.36], [-1.65, 1.65, 9.73], [0.0, 6.61, 11.16], [-1.65, 1.65, 12.59], [-0.0, 3.31, 13.96], [-1.65, 1.65, 15.39], [0.0, 6.61, 16.81], [-1.65, 1.65, 18.19], [-2.48, 7.43, 33.39], [0.0, 8.25, 32.84], [-2.48, 7.43, 30.67], [-0.0, 8.25, 30.04], [-1.65, 9.08, 28.49], [-0.83, 6.6, 27.79], [-1.65, 9.08, 25.72], [-0.83, 6.6, 25.03], [-2.48, 7.45, 23.48], [-0.0, 8.25, 22.8], [-2.54, 7.44, 20.68], [-0.0, 8.26, 20.02], [-4.13, 4.12, 33.39], [-1.65, 4.95, 32.84], [-4.13, 4.12, 30.67], [-1.65, 4.95, 30.04], [-3.31, 5.77, 28.49], [-2.48, 3.29, 27.79], [-3.31, 5.77, 25.72], [-2.48, 3.29, 25.03], [-4.15, 4.12, 23.48], [-1.65, 4.95, 22.97], [-4.15, 4.06, 20.69], [-1.65, 4.95, 20.47], [0.83, 5.77, 33.39], [-3.31, 9.9, 32.84], [0.83, 5.77, 30.67], [-3.31, 9.91, 30.04], [1.65, 7.42, 28.49], [-4.13, 8.25, 27.79], [1.65, 7.43, 25.72], [-4.13, 8.25, 25.03], [0.84, 5.78, 23.48], [-3.31, 9.91, 22.75], [0.84, 5.84, 20.69], [-3.31, 9.91, 19.38], [-0.83, 2.47, 33.39], [-4.96, 6.6, 32.84], [-0.83, 2.47, 30.67], [-4.96, 6.6, 30.04], [-0.0, 4.12, 28.49], [-5.79, 4.95, 27.79], [-0.0, 4.12, 25.72], [-5.79, 4.95, 25.03], [-0.83, 2.45, 23.48], [-4.96, 6.6, 22.8], [-0.76, 2.46, 20.69], [1.65, 3.3, 20.02]], "relaxed_positions_A": [[-1.65, 4.96, 6.93], [-3.31, 3.31, 8.36], [-1.65, 4.96, 9.73], [-3.31, 3.31, 11.16], [-1.65, 4.96, 12.59], [0.01, 6.6, 13.96], [-1.65, 4.96, 15.34], [-3.29, 3.36, 16.85], [-1.65, 4.96, 18.06], [-1.65, 8.27, 6.93], [-3.31, 6.61, 8.36], [-1.65, 8.27, 9.73], [-3.31, 6.61, 11.16], [-1.65, 8.27, 12.59], [-3.32, 3.32, 13.96], [-1.61, 8.26, 15.38], [-3.26, 6.59, 16.85], [-1.63, 8.52, 18.14], [-4.96, 4.96, 6.93], [-6.61, 3.31, 8.36], [-4.96, 4.96, 9.73], [-6.61, 3.31, 11.16], [-4.96, 4.96, 12.59], [-3.29, 6.62, 13.96], [-4.96, 5.0, 15.38], [-6.61, 3.3, 16.73], [-5.22, 4.98, 18.14], [1.65, 4.96, 6.93], [0.0, 3.31, 8.36], [1.65, 4.96, 9.73], [0.0, 3.31, 11.16], [1.65, 4.96, 12.59], [3.31, 6.61, 13.97], [1.65, 4.92, 15.38], [-0.05, 3.32, 16.85], [1.91, 4.94, 18.14], [-1.65, 1.65, 6.93], [0.0, 6.61, 8.36], [-1.65, 1.65, 9.73], [0.0, 6.61, 11.16], [-1.65, 1.65, 12.59], [-0.01, 3.29, 13.96], [-1.69, 1.65, 15.38], [-0.01, 6.56, 16.85], [-1.67, 1.4, 18.14], [-2.48, 7.43, 33.37], [0.0, 8.26, 32.82], [-2.48, 7.43, 30.65], [0.0, 8.26, 30.02], [-1.65, 9.08, 28.47], [-0.83, 6.61, 27.77], [-1.65, 9.09, 25.71], [-0.83, 6.61, 25.01], [-2.48, 7.45, 23.43], [0.0, 8.26, 22.77], [-2.51, 7.43, 20.66], [-0.0, 8.26, 20.02], [-4.13, 4.13, 33.37], [-1.65, 4.95, 32.82], [-4.13, 4.13, 30.65], [-1.65, 4.95, 30.02], [-3.31, 5.78, 28.47], [-2.48, 3.3, 27.77], [-3.31, 5.78, 25.71], [-2.48, 3.3, 25.01], [-4.15, 4.12, 23.43], [-1.65, 4.95, 22.91], [-4.12, 4.09, 20.65], [-1.65, 4.95, 20.34], [0.83, 5.78, 33.37], [-3.3, 9.91, 32.82], [0.83, 5.78, 30.65], [-3.31, 9.91, 30.02], [1.65, 7.43, 28.47], [-4.13, 8.26, 27.77], [1.65, 7.43, 25.71], [-4.13, 8.26, 25.01], [0.84, 5.79, 23.43], [-3.31, 9.91, 22.69], [0.82, 5.82, 20.66], [-3.31, 9.91, 19.61], [-0.82, 2.47, 33.37], [-4.96, 6.61, 32.82], [-0.83, 2.47, 30.65], [-4.96, 6.61, 30.02], [-0.0, 4.13, 28.47], [-5.79, 4.95, 27.77], [0.0, 4.13, 25.71], [-5.79, 4.95, 25.01], [-0.83, 2.46, 23.43], [-4.96, 6.61, 22.77], [-0.79, 2.48, 20.66], [1.65, 3.3, 20.02]], "largest_force_eV_per_A": 0.064}, "run_times": ["structure search with the learned potential PET-MAD and D3 (93 atoms): 102 s on 16 vCPUs (AMD EPYC).", "r²SCAN+rVV10 relaxation of a slab in our DFT code, 5 runs (45 to 93 atoms): 45 to 1,204 s each on 16 vCPUs (AMD EPYC, Intel Xeon).", "r²SCAN+rVV10 single point of a slab in our DFT code, 5 runs (45 to 93 atoms): 42 to 292 s each on 16 vCPUs (AMD EPYC, Intel Xeon)."]}